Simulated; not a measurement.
{"film": "porous organosilicate glass (SiCOH) with two methyl groups to three Si", "guest": "Ag", "method": "Plane-wave PAW DFT in our DFT code, at Γ, in fixed periodic cells with one added atom of the guest. Many starts were proposed by a learned potential, and r²SCAN found every structure here, with a cutoff of 330 eV, coarse grids and a held total spin. Energies are single points at those structures, with a free spin and the program's search for lower electronic states, in r²SCAN, r²SCAN+rVV10 and PBEsol at 570 eV, and in HSE06 and DD-PBE0 at 510 eV. (The cutoffs are smooth, and the program's warnings quote their upper ends, 10% higher.) Another method may prefer another site, spin or path than r²SCAN's. DD-PBE0 is PBE0 with 1/ε∞ of exact exchange, here 0.54. A full shell with a wide gap was tested for a magnetic state only in r²SCAN. There is no spin–orbit coupling, and no thermal or zero-point term. A cell's highest filled and lowest empty Kohn–Sham levels are given where they lie at the guest, shifted for its images, which can put them outside the gap.", "cells": "The film is modelled by 5 periodic cells, with no surface, which were chosen from 12 for a low energy and a wide gap. Each was built from chosen groups, with no dangling bond, by Wooten, Winer and Weaire's bond switching on our own rough springs, at a chosen 1.12 g/cm³ and around a pore about 1 nm wide, so its chemistry is assumed, and a deposited film has more defects. The learned potential PET-MAD-S 1.6 then relaxed each, with or without a brief anneal, and kept whichever of 50 or more local disturbances lowered it, and r²SCAN+rVV10 relaxed it to zero stress. This record uses 3 of them.", "check_against_measurements": "We found no measured energy of solution or charge level to check these against. Ten ions' bonds in silica, two silicate glasses and As₂Se₃ were a mean of 3.7% from those in X-ray absorption, and mostly too long, which missed our mark of 3%. The measured ions have compensating charges nearby, which these lack, and six are in a glass of another composition.", "known_errors": "Cells scatter by a median 0.14 eV, and in 10 trials another seed's first search moved the stablest energy by a mean of 0.15 eV (each about 6% of a typical one), and at worst by 0.65 eV. In cells four times as large, 9 energies at charge +1 moved by a mean of 0.02 eV (about 1%), 16 at +2 by 0.10 eV (2%), and 10 at higher charges by 0.25 eV (5%), and at worst by 0.53 eV. About a tenth of charged sites have a potential that is centred away from the guest, and can be further off. VASP's r²SCAN, at the same structures, differed from 21 energies of solution by a mean of 0.04 eV (1.5%). A search twice as hard found a site over 0.1 eV lower for 16 of 81 charges, and ended that much higher for 3. Real films have rarer and deeper sites, and other defects, than a few small cells do, and their density may differ.", "film_alone": {"atoms_in_a_cell": {"Si": 27, "C": 18, "O": 45, "H": 54}, "density_g_per_cm3": 1.29, "r²SCAN_permittivity_at_Γ_as_a_median_of_three_cells": {"static": 2.59, "optical": 1.85}, "gap_at_Γ_eV": {"r²SCAN": 6.39, "r²SCAN+rVV10": 6.26, "PBEsol": 5.65, "HSE06": 7.02, "DD-PBE0": 10.24}}, "definitions": "An energy of solution is that of moving one atom from its own crystal (fcc Ag, relaxed in each semilocal method on a dense mesh), or from the vacuum, to the lowest site found in a cell. Any electrons go to or from the middle of that method's gap. A real contact sets another Fermi level, and each eV higher adds the charge × 1 eV, so a negative energy needn't mean that the metal dissolves. A charge is the whole cell's, and needn't be the guest's oxidation state. Its images are corrected by Kumagai and Oba's scheme. Charges from −1 to +2 were tried. A learned potential relaxed over 100 starts in a cell, in its voids and its bonds, and at each charge r²SCAN relaxed the lowest few and some others. In cell 1 r²SCAN also started from low sites found there for La. The guest replaces no atom, so a slow reaction with the film could end lower. A charge has values only if r²SCAN leaves no loose electron, hole or spin in the film in at least half of the cells, though the film's own bonds may take up or give a pair of electrons. A level under 0 or over the gap lies in a band. Two of the film's atoms count as bonded up to 0.33 Å over their covalent radii's sum, unless both are Si, Ge, B or P and they share two or more N, O or C neighbours. A bond is listed as broken or made only if their distance also changes by over 0.5 Å, and a metal's contacts with metals, Si or Ge aren't listed.", "stablest_charge_at_mid-gap": {"r²SCAN": "+1", "r²SCAN+rVV10": "+1", "PBEsol": "+1", "HSE06": "+1", "DD-PBE0": "+1"}, "its_mean_energy_of_solution_eV": {"from_its_crystal": {"r²SCAN": 2.16, "r²SCAN+rVV10": 2.11, "PBEsol": 2.36}, "from_the_free_atom": {"r²SCAN": -0.72, "r²SCAN+rVV10": -1.06, "PBEsol": -0.73, "HSE06": -0.66, "DD-PBE0": -1.35}}, "references'_moments_μB": {"the_free_atom": 1.0}, "mean_charge_levels_over_the_valence_edge_eV": {"r²SCAN": {"+2/+1": -0.73, "+1/0": 3.65, "0/−1": 4.63}, "r²SCAN+rVV10": {"+2/+1": -0.7, "+1/0": 3.7, "0/−1": 4.62}, "PBEsol": {"+2/+1": -0.86, "+1/0": 3.36, "0/−1": 3.93}, "HSE06": {"+2/+1": -0.36, "+1/0": 4.21, "0/−1": 5.51}, "DD-PBE0": {"+2/+1": 1.32, "+1/0": 6.57, "0/−1": 7.91}}, "methods_agree_on": {"the_stablest_charge": true, "the_sign_from_its_crystal": true, "the_sign_from_the_free_atom": true}, "by_charge": {"−1": {"mean_from_its_crystal_eV": {"r²SCAN": 4.04, "r²SCAN+rVV10": 4.18, "PBEsol": 3.99}, "mean_from_the_free_atom_eV": {"r²SCAN": 1.17, "r²SCAN+rVV10": 1.01, "PBEsol": 0.9, "HSE06": 2.04, "DD-PBE0": 2.89}, "r²SCAN_lowest_sites": {"cell 1": {"from_its_crystal_eV": 4.05, "charge_correction_in_that_eV": 0.57, "film's_bonds_changed": {"broken": {"C–H": 1}}, "neighbours_Å": "H 1.66, C 2.17", "guest's_Bader_charge_e": 0.11, "cell's_moment_μB": 0, "highest_filled_level": {"over_the_film's_valence_edge_eV": 4.15, "share_on_the_guest": 0.57}, "atoms_within_3.6_Å_of_the_guest_xyz": "H 1.13 -0.22 -1.19; C -1.37 0.32 1.65; H 1.56 1.37 1.37; H -1.08 1.28 2.11; H -1.18 -0.47 2.38; Si -3.06 0.37 1.08; H -1.17 -2.85 1.16; H 0.76 1.42 -2.97; O -2.11 0.24 -2.73; H 0.44 -1.45 -3.12; O -2.19 -2.19 -1.65; C 2.05 1.79 2.25"}, "cell 2": {"from_its_crystal_eV": 4.01, "charge_correction_in_that_eV": 0.58, "film's_bonds_changed": {"broken": {"C–H": 1}}, "neighbours_Å": "H 1.66, C 2.16", "guest's_Bader_charge_e": 0.08, "cell's_moment_μB": 0, "highest_filled_level": {"over_the_film's_valence_edge_eV": 4.03, "share_on_the_guest": 0.52}, "atoms_within_3.6_Å_of_the_guest_xyz": "H -0.40 1.19 -1.08; C 0.53 -1.49 1.47; H -1.99 -1.25 -1.08; H 1.61 1.71 1.29; H 0.66 -0.96 2.42; H 1.49 -1.95 1.23; H 1.74 -2.20 -1.00; H -2.82 0.73 0.68; H -1.06 2.39 1.82; Si -0.75 -2.72 1.70; H 0.50 0.46 -3.47"}, "cell 3": {"from_its_crystal_eV": 4.07, "charge_correction_in_that_eV": 0.57, "film's_bonds_changed": {"broken": {"Si–C": 1}}, "neighbours_Å": "C 2.13, Si 2.38", "guest's_Bader_charge_e": -0.04, "cell's_moment_μB": 0, "highest_filled_level": {"over_the_film's_valence_edge_eV": 4.4, "share_on_the_guest": 0.24}, "atoms_within_3.6_Å_of_the_guest_xyz": "C -1.54 -0.24 -1.46; Si 1.75 0.55 1.53; H -1.18 0.09 -2.44; H -2.41 0.38 -1.21; H -1.89 -1.27 -1.57; H 1.14 -2.62 0.58; H -1.16 2.60 0.73; O 2.70 1.80 0.92; H 2.51 -0.77 -2.32; O 1.34 1.10 3.06; O 2.93 -0.58 1.96"}}}, "0": {"mean_from_its_crystal_eV": {"r²SCAN": 2.61, "r²SCAN+rVV10": 2.69, "PBEsol": 2.89}, "mean_from_the_free_atom_eV": {"r²SCAN": -0.26, "r²SCAN+rVV10": -0.48, "PBEsol": -0.2, "HSE06": 0.05, "DD-PBE0": 0.1}, "r²SCAN_lowest_sites": {"cell 1": {"from_its_crystal_eV": 2.61, "film's_bonds_changed": "none", "neighbours_Å": "none (the nearest is O at 2.85)", "guest's_Bader_charge_e": 0.06, "cell's_moment_μB": 1.0, "guest's_Hirshfeld_moment_μB": 0.73, "highest_filled_level": {"over_the_film's_valence_edge_eV": 3.52, "share_on_the_guest": 0.66}, "lowest_empty_level": {"over_the_film's_valence_edge_eV": 4.71, "share_on_the_guest": 0.61}, "atoms_within_3.6_Å_of_the_guest_xyz": "O 1.84 -2.11 -0.51; O 2.91 -0.10 0.68; H -0.88 -0.41 2.97; H -1.12 -2.68 -1.23; H -0.69 3.03 -0.68; H -1.74 0.95 -2.51; O 2.02 1.56 2.46"}, "cell 2": {"from_its_crystal_eV": 2.6, "film's_bonds_changed": "none", "neighbours_Å": "none (the nearest is O at 2.85)", "guest's_Bader_charge_e": 0.07, "cell's_moment_μB": 1.0, "guest's_Hirshfeld_moment_μB": 0.71, "highest_filled_level": {"over_the_film's_valence_edge_eV": 3.36, "share_on_the_guest": 0.64}, "lowest_empty_level": {"over_the_film's_valence_edge_eV": 4.53, "share_on_the_guest": 0.6}, "atoms_within_3.6_Å_of_the_guest_xyz": "O -1.00 -1.61 2.13; H 2.64 -0.11 -1.14; H 0.89 -1.80 -2.07; O 2.23 0.96 1.63; H 0.63 3.28 0.29; H 1.82 2.71 -0.89; O 1.41 -1.08 3.04; H -3.27 0.92 -1.12"}, "cell 3": {"from_its_crystal_eV": 2.63, "film's_bonds_changed": "none", "neighbours_Å": "none (the nearest is O at 2.99)", "guest's_Bader_charge_e": 0.07, "cell's_moment_μB": 1.0, "guest's_Hirshfeld_moment_μB": 0.73, "highest_filled_level": {"over_the_film's_valence_edge_eV": 3.45, "share_on_the_guest": 0.66}, "lowest_empty_level": {"over_the_film's_valence_edge_eV": 4.63, "share_on_the_guest": 0.62}, "atoms_within_3.6_Å_of_the_guest_xyz": "O -2.48 -1.08 1.27; O -1.97 2.21 -0.51; H 2.59 -1.37 -0.85; H 0.44 1.91 -2.44; H 0.64 -2.23 -2.15; H -1.12 -2.29 -2.00; H 1.65 -1.70 2.35; O -2.40 1.49 1.97; O -3.12 -0.95 -1.29; C -0.22 -2.90 -2.08"}}}, "+1": {"mean_from_its_crystal_eV": {"r²SCAN": 2.16, "r²SCAN+rVV10": 2.11, "PBEsol": 2.36}, "mean_from_the_free_atom_eV": {"r²SCAN": -0.72, "r²SCAN+rVV10": -1.06, "PBEsol": -0.73, "HSE06": -0.66, "DD-PBE0": -1.35}, "r²SCAN_lowest_sites": {"cell 1": {"from_its_crystal_eV": 2.0, "charge_correction_in_that_eV": 0.48, "film's_bonds_changed": "none", "neighbours_Å": "H 2.11, O 2.41, O 2.44, O 2.68", "guest's_Bader_charge_e": 0.72, "cell's_moment_μB": 0, "highest_filled_level": {"over_the_film's_valence_edge_eV": -0.85, "share_on_the_guest": 0.52}, "lowest_empty_level": {"over_the_film's_valence_edge_eV": 4.36, "share_on_the_guest": 0.39}, "atoms_within_3.6_Å_of_the_guest_xyz": "H 1.39 1.15 -1.10; O -2.32 -0.14 -0.65; O 0.01 0.50 2.39; C 0.91 1.46 -2.05; O 0.90 -2.29 -1.06; H 0.46 0.62 -2.57; O -0.26 -2.49 1.24; O 2.40 0.32 1.51; H 0.17 2.24 -1.86; O -2.36 1.12 1.67; O -1.11 -1.46 -2.54; Si 1.05 -2.95 0.41; Si -1.56 0.34 2.85; Si 1.56 0.75 2.86; Si -2.52 -1.36 -1.75; Si -3.31 0.65 0.43; O 2.34 -2.30 1.13; Si 0.19 -2.45 -2.54"}, "cell 2": {"from_its_crystal_eV": 2.1, "charge_correction_in_that_eV": 0.5, "film's_bonds_changed": "none", "neighbours_Å": "O 2.29, O 2.35, O 2.43", "guest's_Bader_charge_e": 0.72, "cell's_moment_μB": 0, "highest_filled_level": {"over_the_film's_valence_edge_eV": -1.02, "share_on_the_guest": 0.6}, "lowest_empty_level": {"over_the_film's_valence_edge_eV": 4.08, "share_on_the_guest": 0.41}, "atoms_within_3.6_Å_of_the_guest_xyz": "O 0.19 1.77 -1.44; O -0.90 -2.16 0.19; O 1.90 -1.08 1.07; H 0.00 1.01 2.36; H -2.10 0.09 1.84; O 1.33 -2.46 -1.07; O -2.17 0.81 -1.90; Si -1.41 2.19 -1.51; O -1.80 2.55 0.02; C 1.00 0.93 2.81; H 0.37 -0.24 -3.13; O 2.56 0.76 -1.77; Si -0.16 -3.07 -0.95; Si 1.75 -0.74 2.68; Si 2.53 -2.10 -0.04; H 1.64 1.68 2.34; Si 1.76 2.17 -1.82; C -2.23 -0.88 2.34; Si -2.27 -2.26 1.13; H -1.44 -1.02 3.07"}, "cell 3": {"from_its_crystal_eV": 2.36, "charge_correction_in_that_eV": 0.47, "film's_bonds_changed": "none", "neighbours_Å": "O 2.36, O 2.38, O 2.47, O 2.55", "guest's_Bader_charge_e": 0.74, "cell's_moment_μB": 0, "lowest_empty_level": {"over_the_film's_valence_edge_eV": 3.8, "share_on_the_guest": 0.5}, "atoms_within_3.6_Å_of_the_guest_xyz": "O 1.35 -0.89 -1.72; O -0.41 1.03 2.10; O -1.59 -1.18 1.48; O -1.19 -0.97 -2.04; H 2.75 0.53 0.57; O 1.79 -2.42 0.33; Si -1.51 -0.06 2.67; Si 2.56 -1.52 -0.78; Si 0.20 -1.52 -2.73; C 3.44 -0.12 0.03"}}}, "+2": {"mean_from_its_crystal_eV": {"r²SCAN": 6.08, "r²SCAN+rVV10": 5.94, "PBEsol": 6.04}, "mean_from_the_free_atom_eV": {"r²SCAN": 3.21, "r²SCAN+rVV10": 2.77, "PBEsol": 2.95, "HSE06": 3.21, "DD-PBE0": 2.45}, "r²SCAN_lowest_sites": {"cell 1": {"from_its_crystal_eV": 6.39, "charge_correction_in_that_eV": 1.81, "film's_bonds_changed": "none", "neighbours_Å": "H 2.20, O 2.27, O 2.44, O 2.45, O 2.56", "guest's_Bader_charge_e": 0.91, "cell's_moment_μB": 1.0, "guest's_Hirshfeld_moment_μB": 0.27, "atoms_within_3.6_Å_of_the_guest_xyz": "H 1.57 0.93 -1.24; O -2.19 -0.03 -0.62; O 2.09 0.16 1.24; O -0.12 0.60 2.37; O -0.28 -2.35 0.97; C 0.90 1.34 -2.02; H 0.38 0.58 -2.61; H 0.26 2.14 -1.66; O 0.87 -2.44 -1.34; O -1.09 -1.29 -2.64; Si 1.48 0.67 2.72; Si 0.98 -3.02 0.16; O -2.52 1.15 1.72; Si -1.67 0.32 2.84; Si -2.50 -1.15 -1.86; Si -3.32 0.74 0.38; Si 3.17 -1.06 0.89; O 2.33 -2.43 0.82; O -1.95 -1.26 2.65"}, "cell 2": {"from_its_crystal_eV": 5.66, "charge_correction_in_that_eV": 1.74, "film's_bonds_changed": {"broken": {"Si–C": 1}, "made": {"Si–O": 1}}, "neighbours_Å": "C 2.20, O 2.37, O 2.40", "guest's_Bader_charge_e": 0.71, "cell's_moment_μB": 1.0, "guest's_Hirshfeld_moment_μB": 0.31, "highest_filled_level": {"over_the_film's_valence_edge_eV": -1.17, "share_on_the_guest": 0.42}, "lowest_empty_level": {"over_the_film's_valence_edge_eV": 0.46, "share_on_the_guest": 0.33}, "atoms_within_3.6_Å_of_the_guest_xyz": "C 1.33 -1.14 1.32; O -2.16 -0.43 0.88; O -0.67 0.62 -2.22; H 1.86 -1.69 0.55; H 1.89 -0.36 1.82; H 0.64 -1.70 1.93; O 1.75 1.94 -0.87; O 0.04 2.75 0.89; O 1.85 -0.16 -2.36; Si 0.36 -0.41 -3.01; O -0.11 -1.88 -2.54; H -0.28 0.71 3.15; O -2.25 -2.14 -1.05; Si -2.50 0.65 2.09; O -1.74 2.70 -1.05; Si 2.76 1.00 -1.72; Si 1.39 3.19 0.12; Si -3.11 -1.59 0.19; Si -1.53 3.12 0.51; Si -1.37 2.09 -2.49; O -2.43 2.14 1.44"}, "cell 3": {"from_its_crystal_eV": 6.2, "charge_correction_in_that_eV": 1.72, "film's_bonds_changed": {"broken": {"Si–C": 1}, "made": {"Si–O": 1}}, "neighbours_Å": "C 2.21, O 2.38, O 2.58, O 2.70", "guest's_Bader_charge_e": 0.71, "cell's_moment_μB": 1.0, "guest's_Hirshfeld_moment_μB": 0.31, "highest_filled_level": {"over_the_film's_valence_edge_eV": -1.51, "share_on_the_guest": 0.42}, "lowest_empty_level": {"over_the_film's_valence_edge_eV": 0.15, "share_on_the_guest": 0.34}, "atoms_within_3.6_Å_of_the_guest_xyz": "C -0.51 -0.27 -2.14; O 1.24 0.82 1.86; O 0.72 -2.19 1.17; H 0.04 0.58 -2.54; H -0.10 -1.26 -2.29; H -1.59 -0.19 -2.15; O -1.65 -2.12 0.21; H -2.52 0.48 1.40; H -2.79 0.84 -0.31; O 2.84 1.25 -0.18; Si 2.77 0.60 1.30; C -3.16 0.26 0.54; Si -0.67 -3.06 1.12; O 1.20 2.68 -1.63; O 3.04 -0.98 1.19; Si -3.19 -1.54 0.12; Si 2.34 -2.46 1.13"}}}}, "doubts": ["Some of these results are doubtful; see the notes after them."], "notes_on_the_results": {"doubts": ["At charge +2, the cells' sites rank quite differently in HSE06 and DD-PBE0 than in r²SCAN, so the mean there is probably too high, and its levels unsure."]}, "run_times": ["the guest's starting places, by geometry alone, 3 runs: 13 to 28 s each on 4 vCPUs (AMD EPYC 9755, Intel Xeon).", "relaxations with a learned potential, and not DFT, 24 runs (145 atoms): 5 to 41 s each on one shared H100.", "relaxations at each charge, in r²SCAN at the searches' cutoff, in our DFT code, 3 runs (145 atoms): 107 to 125 s each on one H100.", "relaxations at each charge, in r²SCAN at the searches' cutoff, in our DFT code, 4 runs (145 atoms): 51 to 516 s each on 4 vCPUs (AMD EPYC 9755).", "single points in r²SCAN, then r²SCAN+rVV10, then PBEsol, with the search for lower states, in our DFT code, 15 runs (144 to 145 atoms): 53 to 346 s each on 8 vCPUs (AMD EPYC, AMD EPYC 9755, AMD EPYC 9845).", "single points in HSE06, then DD-PBE0, with the search for lower states, in our DFT code, 3 runs (144 atoms): 16 to 21 s each on one H200.", "relaxations of the film with the guest taken out, in r²SCAN at the searches' cutoff, in our DFT code, 3 runs (144 atoms): 424 to 541 s each on 4 vCPUs (AMD EPYC 9755).", "single points in r²SCAN, with the search for lower states, in our DFT code, 3 runs (144 atoms): 53 to 100 s each on 8 vCPUs (AMD EPYC 9755).", "single points in HSE06, then DD-PBE0, with the search for lower states, in our DFT code, 12 runs (145 atoms): 16 to 49 s each on one H100.", "the free atom in r²SCAN, in our DFT code (1 atoms): 19 s on 8 vCPUs (AMD EPYC).", "the free atom in r²SCAN+rVV10, in our DFT code (1 atoms): 20 s on 8 vCPUs (AMD EPYC).", "the free atom in PBEsol, in our DFT code (1 atoms): 10 s on 8 vCPUs (AMD EPYC).", "the free atom in HSE06, in our DFT code (1 atoms): 25 s on 8 vCPUs (AMD EPYC).", "the free atom in DD-PBE0, in our DFT code (1 atoms): 64 s on 8 vCPUs (AMD EPYC 9755).", "the guest's own crystal, relaxed in r²SCAN, in our DFT code (1 atoms): 9 s on 8 vCPUs (AMD EPYC).", "the guest's own crystal, relaxed in r²SCAN+rVV10, in our DFT code (1 atoms): 10 s on 8 vCPUs (AMD EPYC).", "the guest's own crystal, relaxed in PBEsol, in our DFT code (1 atoms): 7 s on 8 vCPUs (AMD EPYC)."]}